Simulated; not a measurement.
{"formula": "La7Hf", "space_group": "Fm-3m", "property": "relaxed structure and formation energy", "method": {"name": "r²SCAN", "program": "dft", "known_error": "On alloys and other crystals with few anions or none in our tests, it missed measured formation enthalpies by 0.05 eV per atom and volumes by 1.5% on average. Its competing phases and elements may have used any of our builds. Put on one zero, their energies agreed within 0.13 meV per atom in nine of ten, but about one magnetic run in fifty ended in another state."}, "notes": ["A learned potential took the relaxation's first steps, and DFT finished it. No distortion of lower symmetry was looked for, except any that an order of spins or orbitals brings, so the crystal may be unstable against one.", "The values with spin–orbit coupling rest on a further run, with no atom moved and the spins started along c. All the others leave it out.", "The hull is built from a list of measured and predicted phases of these elements, in the same method. Most of those were relaxed by a learned potential and then loosely by DFT, which in a few left the potential's cell as it was.", "In our tests the cohesive energies of 22 transition metals missed by 0.4 eV per atom on average, and a compound carries its elements' errors in proportion.", "The states at the Fermi level are averaged over about 0.1 eV.", "A label such as La1 counts that element's sites, in the structure's order.", "The formation energy is relative to double hcp La and hcp Hf.", "Our list of phases has no other structure of this formula, so none was compared."], "caution": "Some of these results are doubtful; see the notes after them.", "values": {"formation_energy_eV_per_atom": 0.133, "energy_above_hull_meV_per_atom": 133, "cohesive_energy_eV_per_atom": 4.1, "band_gap_eV": 0.0, "states_at_fermi_level_per_eV_per_atom": 1.64, "unenhanced_sommerfeld_coefficient_mJ_per_K2_per_mol_of_atoms": 3.87, "density_g_per_cm3": 6.97, "volume_Å3_per_atom": 34.26, "magnetic_order": "antiferromagnetic", "kind_of_order_is_decided_in_this_method": false, "net_moment_μB_per_formula_unit": 0.0, "formation_energy_with_spin_orbit_eV_per_atom": 0.133, "band_gap_with_spin_orbit_eV": 0.0, "states_at_fermi_level_with_spin_orbit_per_eV_per_atom": 1.63, "dimensions_of_bonding": 3, "is_polar": false, "nearest_neighbours_Å": {"La–Hf": 3.65, "La–La": 3.65}, "neighbours": {"La1": "12 La at 3.65 Å [cuboctahedron]", "La2": "10 La at 3.65 Å and 2 Hf at 3.65 Å [cuboctahedron]", "Hf": "12 La at 3.65 Å [cuboctahedron]"}, "lowest_mixture_of_other_formulas": [{"formula": "La", "share_of_atoms": 0.875}, {"formula": "Hf", "share_of_atoms": 0.125}], "energy_above_that_mixture_meV_per_atom": 133}, "structure": {"cell": {"a": 10.312}, "sites": [["La", "4a", 0, 0, 0], ["La", "24d", 0, 0.25, 0.25], ["Hf", "4b", 0.5, 0.5, 0.5]], "relaxed_in": "r²SCAN", "before_relaxation": {"source": "a guess, made by putting other elements into a known structure and scaling its cell", "space_group": "Fm-3m", "cell": {"a": 10.304}, "sites": [["La", "4a", 0, 0, 0], ["La", "24d", 0, 0.25, 0.25], ["Hf", "4b", 0.5, 0.5, 0.5]]}}, "notes_on_the_results": {"notes": ["The magnetic order is undecided, since the lowest states are too close to rank with confidence. Only some starts reach its moments, and DFT often gives such a metal moments that the real one lacks, so this one's may not be real."]}, "run_times": {"relaxation_and_ground_state": ["The learned potential PET-MAD, first guess at the structure, which DFT may not use (8 atoms): 14 s on 4 vCPUs (AMD EPYC).", "r²SCAN single point, 15 runs: from 7 s (8 atoms, 5×5×5 k-mesh, light settings) to 44 s (16 atoms, 64 k-points, spin-polarised, light settings) on 4 vCPUs (AMD EPYC), summing to 3.5 min.", "r²SCAN single point, 2 runs (16 atoms, spin-polarised): 16 s (64 k-points, light settings) and 67 s (256 k-points) on 16 vCPUs (AMD EPYC).", "r²SCAN relaxation, 2 runs (8 atoms, 5×5×5 k-mesh, spin-polarised, 4 steps): 26 to 27 s each on 4 vCPUs (AMD EPYC).", "r²SCAN single point with band energies (16 atoms, 256 k-points, bands at 68 k-points, spin-polarised): 2.1 min on 16 vCPUs (AMD EPYC).", "r²SCAN single point with density of states (16 atoms, 32 k-points, 256-point k-mesh for the density of states, spin-polarised): 47 s on 16 vCPUs (AMD EPYC).", "r²SCAN+SOC single point with density of states (16 atoms, 32 k-points, 256-point k-mesh for the density of states): 6.0 min on 16 vCPUs (AMD EPYC).", "Together these used 3.0 vCPU-hours."]}}